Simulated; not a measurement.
{"formula": "ScNb2Ru5B2", "space_group": "Cmmm", "property": "Mössbauer parameters", "of": {"nucleus": "99Ru"}, "method": {"name": "r²SCAN", "program": "dft", "known_error": "In our tests its isomer shifts missed 11 measured ones by 0.06 mm/s on average, of a range of 1.9."}, "notes": ["The parameters are for atoms at rest. Velocities are for the γ ray of 89.4 keV. The coupling is eQVzz, for the excited level's tabulated quadrupole moment Q of +231 mb (Stone, IAEA, INDC(NDS)-0833, 2021). A site's number counts its element's sites in the structure's order.", "The isomer shift is against Ru metal, from the density at the nucleus by a straight line that is fitted to the measured shifts of 11 sites. Four of those are complex ions, which we calculated in salts of our own choice. We haven't compared this nucleus's calculated couplings with measured ones.", "Where the asymmetry is near 1, the signs and Vzz's axis say little."], "values": {"sites": {"Ru1": {"isomer_shift_mm_per_s": -0.12, "quadrupole_coupling_mm_per_s": -0.64, "Vzz_1e21_V_per_m2": -8.24, "asymmetry": 0.9, "Vzz_axis": "along a"}, "Ru2": {"isomer_shift_mm_per_s": -0.13, "quadrupole_coupling_mm_per_s": -0.42, "Vzz_1e21_V_per_m2": -5.44, "asymmetry": 0.01, "Vzz_axis": "along b"}, "Ru3": {"isomer_shift_mm_per_s": -0.11, "quadrupole_coupling_mm_per_s": -0.34, "Vzz_1e21_V_per_m2": -4.38, "asymmetry": 0.14, "Vzz_axis": "at 55° to its shortest bond (to B)"}, "Ru4": {"isomer_shift_mm_per_s": -0.13, "quadrupole_coupling_mm_per_s": 0.11, "Vzz_1e21_V_per_m2": 1.47, "asymmetry": 0.72, "Vzz_axis": "along c"}}, "mean_isomer_shift_mm_per_s": -0.12}, "structure": {"cell": {"a": 13.259, "b": 13.294, "c": 3.048}, "sites": [["Sc", "4g", 0.1741, 0, 0], ["Nb", "4e", 0.25, 0.25, 0], ["Nb", "4i", 0, 0.3241, 0], ["Ru", "2c", 0.5, 0, 0.5], ["Ru", "2d", 0, 0, 0.5], ["Ru", "8q", 0.1034, 0.1812, 0.5], ["Ru", "8q", 0.173, 0.3927, 0.5], ["B", "4g", 0.3766, 0, 0], ["B", "4i", 0, 0.1195, 0]], "relaxed_in": "r²SCAN", "starting_structure": "a calculated one from the Materials Project"}, "ground_state": {"method": "r²SCAN", "program": "dft", "energy_above_hull_meV_per_atom": 0, "magnetic_order": "none"}, "notes_on_the_results": {"notes": ["By Löwdin's projections, Ru1's d orbitals hold 7.23 electrons, and dxy + dx²−y² − (dxz + dyz)/2 − dz² is +0.07, with z along the axis of Vzz; Ru2's d orbitals hold 7.31 electrons, and dxy + dx²−y² − (dxz + dyz)/2 − dz² is +0.25, with z along the axis of Vzz; Ru3's d orbitals hold 7.28 electrons, and dxy + dx²−y² − (dxz + dyz)/2 − dz² is −0.03, with z along the axis of Vzz. These counts move charge from anions to cations, so they compare only between sites with like neighbours, and to about 0.03 electron. A positive imbalance makes Vzz more positive, but uneven p orbitals, which aren't counted, often outweigh it."]}, "run_times": {"this_property": ["r²SCAN single point with electric field gradients, 2 runs (20 atoms): 17 s (324 k-points) and 31 s (704 k-points) on 16 vCPUs (AMD EPYC).", "r²SCAN single point (20 atoms, 324 k-points): 16 s on 16 vCPUs (AMD EPYC).", "Together these used 17 vCPU-minutes."]}}